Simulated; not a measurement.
{"formula": "C2H2N8O3Pb", "space_group": "C2/c", "property": "large polarons", "method": {"name": "r²SCAN+rVV10, by Fröhlich's model and Feynman's solution of it, from the band masses, the Born charges and the vibrations at Γ, with the response to a field in r²SCAN", "program": "dft", "known_error": "In our tests on six simple semiconductors and halides, the electrons' coupling lay within 20% of the value that follows from measurements in five (listed by Devreese, arXiv:cond-mat/0004497) and was half of it in CuCl (whose measured phonon we took from memory), and holes, edges of d or f bands and compounds of Pb, Bi or Po weren't tested."}, "notes": ["Spin–orbit coupling is left out. Where an edge is made of the levels of Pb, other than s levels, it can change that carrier's mass severalfold, and the other values change with the mass.", "Masses are in electron masses, at the polar phonons' energy from each band edge, and α is the Fröhlich coupling. The model leaves out short-range forces, which can trap a carrier whatever its α.", "Here k is in the reciprocal vectors of the cell that is given.", "The remaining notes are on the crystal's structure and ground state.", "The gap in r²SCAN+rVV10 is typically 20 to 30% too narrow, by our tests."], "caution": "Some of these results are doubtful; see the notes after them.", "structure": {"cell": {"a": 14.314, "b": 6.464, "c": 8.454, "beta": 121.34}, "sites": [["Pb", "4e", 0, 0.1003, 0.25], ["C", "8f", 0.2421, 0.2382, 0.91], ["O", "4e", 0, 0.481, 0.25], ["O", "8f", 0.0744, 0.2109, 0.0239], ["N", "8f", 0.1483, 0.1992, 0.753], ["N", "8f", 0.1708, 0.2026, 0.6185], ["N", "8f", 0.1789, 0.2428, 0.1317], ["N", "8f", 0.2252, 0.2623, 0.3148], ["H", "8f", 0.0179, 0.4258, 0.853]], "relaxed_in": "r²SCAN+rVV10", "starting_structure": "a measured one from the Crystallography Open Database"}, "values": {"electron_frohlich_coupling": 7.67, "electron_polaron_binding_meV": null, "electron_polaron_mass_m_e": null, "hole_frohlich_coupling": 11.2, "hole_polaron_binding_meV": null, "hole_polaron_mass_m_e": null, "mean_longitudinal_polar_phonon_meV": 22}, "ground_state": {"method": "r²SCAN+rVV10", "program": "dft", "energy_above_hull_meV_per_atom": 492, "magnetic_order": "none"}, "notes_on_the_results": {"notes": ["ε∞ is 3.66 and ε₀ is 12.7, and 1/ε∞ − 1/ε₀, as a mean over directions, is 0.194. The longitudinal polar modes that screen most lie between 13 and 80 meV. One mean stands for them only roughly.", "Electrons, at a point near k = (0, 0.33, 0): the conductivity mass is 2.1, and α uses ⟨√m⟩² = 2.2. Summed over the polar modes, α is 7.67, and with a mean phonon of 22 meV the length √(ħ/2mω) is 8.9 Å. The polaron is bound by 202 meV, and its mass is 74. The polaron's binding and mass count as no value, since so strongly coupled a carrier may well trap itself and hop, which a large polaron's model doesn't describe.", "Holes, at the zone-boundary point k = (0.5, 0.5, −0.5): the conductivity mass is 3.1, and α uses ⟨√m⟩² = 4.5. Summed over the polar modes, α is 11.16, and with a mean phonon of 21 meV the length √(ħ/2mω) is 6.3 Å. The polaron is bound by 343 meV, and its mass is 3600. With the band's anisotropy, the coupling is taken to add to the polaron's mass as α = 16.41 would in a round band. By direction and band, the masses run from about 1.2 to 20 or more, so one mass stands for them only roughly. The polaron's binding and mass count as no value, since so strongly coupled a carrier may well trap itself and hop, which a large polaron's model doesn't describe."]}, "run_times": {"this_property": ["r²SCAN+rVV10 finite-difference Γ-point phonons with their ground state (32 atoms, 36 k-points): 9.4 min on 16 vCPUs (Intel Xeon).", "r²SCAN DFPT permittivity and Born charges with their ground state (32 atoms, 36 k-points, further k-points of its own for the field's response): 13 s on 16 vCPUs (AMD EPYC).", "r²SCAN+rVV10 single point with band energies, 2 runs (32 atoms, 36 k-points): 22 s (bands at 196 k-points) and 25 s (bands at 189 k-points) on 16 vCPUs (Intel Xeon).", "Together these used 2.8 vCPU-hours."]}}